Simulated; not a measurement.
{"series": "Core levels after a step on bare wurtzite ZnO(10-10): MoO₂Cl₂ loses one Cl after another, the first as it arrives from the gas", "what_changes": "the number of ligands already lost", "about": "These values are gathered from the members' own records, and the series may have further members that aren't given here. A pair of members is compared in the methods that have both. The methods disagree on it if two put it in opposite orders, each by more than any stated margin, and it's otherwise too close to tell if one is within that margin. Signs are counted likewise. A percentage is null where the mean size is within the margin. Agreement between methods doesn't show that they're right.", "quantities": [{"quantity": "Mo 3d5/2 binding energy from the clean face's vacuum level, in eV", "methods_and_checks": ["Plane-wave PAW DFT in VASP 6.6.1, as the difference of total energies with and without a core hole, corrected on a surface for the hole's periodic images. Each functional takes the same structure, which r²SCAN+rVV10 in our DFT code relaxed, mostly from a learned potential's proposal. Each element's binding energies are tied to one measured line, so the functionals' agreement on their size shows little, and it's their changes between members that test them. The runs have a frozen core, and on our test molecules r²SCAN's 2p shifts of Al, Si, P and S were on average 6 to 7% larger than all-electron PySCF's, by up to 0.6 eV, and some metals' were off by as large a share or more. A small shift whose initial- and final-state parts nearly cancel can be off by a larger one. A member with unlike atoms of an element gives the sort that its note names. Unless the quantity names an element, that atom can be of another element from one member to the next, as the one that binds comes first. Outside metals each face has its own zero, its vacuum level, so a change of binding energy between faces includes that of their potentials, and spectra wouldn't show it as it stands. Members can differ in their site and coverage, and their own records have the known errors."], "members": [{"member": "0", "note": "3d5/2 of Mo in ClMoO2, bonded to 2 O and Cl, and to 2 O of the surface; its own record has a doubt; its sort is unchecked against measurements. Its energy was slow to settle, probably as electrons drifted into a level that the hole pulls down, so every functional's value may include some or all of that transfer. Its values, but for PBEsol's, are from a second start, which stops sooner, with less transfer of electrons, and where a transfer is real the first may be the better.", "HSE06": 238.52, "PBEsol": 237.05}, {"member": "1", "note": "3d5/2 of Mo in MoO2, bonded to 2 O, and to 3 O of the surface; its own record has a doubt; its sort is unchecked against measurements. Its energy was slow to settle, probably as electrons drifted into a level that the hole pulls down, so every functional's value may include some or all of that transfer.", "r²SCAN": 236.88, "HSE06": 237.73, "PBEsol": 236.41}]}, {"quantity": "Cl 2p3/2 binding energy from the clean face's vacuum level, in eV", "methods_and_checks": ["Plane-wave PAW DFT in VASP 6.6.1, as the difference of total energies with and without a core hole, corrected on a surface for the hole's periodic images. Each functional takes the same structure, which r²SCAN+rVV10 in our DFT code relaxed, mostly from a learned potential's proposal. Each element's binding energies are tied to one measured line, so the functionals' agreement on their size shows little, and it's their changes between members that test them. The runs have a frozen core, and on our test molecules r²SCAN's 2p shifts of Al, Si, P and S were on average 6 to 7% larger than all-electron PySCF's, by up to 0.6 eV, and some metals' were off by as large a share or more. A small shift whose initial- and final-state parts nearly cancel can be off by a larger one. A member with unlike atoms of an element gives the sort that its note names. Unless the quantity names an element, that atom can be of another element from one member to the next, as the one that binds comes first. Outside metals each face has its own zero, its vacuum level, so a change of binding energy between faces includes that of their potentials, and spectra wouldn't show it as it stands. Members can differ in their site and coverage, and their own records have the known errors."], "members": [{"member": "0", "note": "2p3/2 of Cl, bonded to 2 Zn of the surface; its sort is unchecked against measurements", "r²SCAN": 203.8, "HSE06": 203.79, "PBEsol": 203.84}, {"member": "1", "note": "2p3/2 of Cl, bonded to 3 Zn of the surface; its own record has a doubt; its sort is unchecked against measurements", "r²SCAN": 204.47, "HSE06": 204.47, "PBEsol": 204.44}], "agreement": {"margin": 0.1, "all methods": {"on_each_member's_sign": {"agree": 2, "disagree": 0}, "on_each_pair's_order": {"agree": 1, "disagree": 0}}, "HSE06 against r²SCAN": {"on_each_member's_sign": {"agree": 2, "disagree": 0}, "on_each_pair's_order": {"agree": 1, "disagree": 0}, "mean_difference": -0.005, "mean_absolute_difference_as_percent_of_the_mean_size": 0.0, "mean_absolute_difference_in_changes_between_members_as_percent_of_their_mean_size": 1.5}, "PBEsol against r²SCAN": {"on_each_member's_sign": {"agree": 2, "disagree": 0}, "on_each_pair's_order": {"agree": 1, "disagree": 0}, "mean_difference": 0.005, "mean_absolute_difference_as_percent_of_the_mean_size": 0.0, "mean_absolute_difference_in_changes_between_members_as_percent_of_their_mean_size": 10.4}}}, {"quantity": "O 1s binding energy from the clean face's vacuum level, in eV", "methods_and_checks": ["Plane-wave PAW DFT in VASP 6.6.1, as the difference of total energies with and without a core hole, corrected on a surface for the hole's periodic images. Each functional takes the same structure, which r²SCAN+rVV10 in our DFT code relaxed, mostly from a learned potential's proposal. Each element's binding energies are tied to one measured line, so the functionals' agreement on their size shows little, and it's their changes between members that test them. The runs have a frozen core, and on our test molecules r²SCAN's 2p shifts of Al, Si, P and S were on average 6 to 7% larger than all-electron PySCF's, by up to 0.6 eV, and some metals' were off by as large a share or more. A small shift whose initial- and final-state parts nearly cancel can be off by a larger one. A member with unlike atoms of an element gives the sort that its note names. Unless the quantity names an element, that atom can be of another element from one member to the next, as the one that binds comes first. Outside metals each face has its own zero, its vacuum level, so a change of binding energy between faces includes that of their potentials, and spectra wouldn't show it as it stands. Members can differ in their site and coverage, and their own records have the known errors."], "members": [{"member": "0", "note": "1s of O in ClMoO2, bonded to Mo, and to Zn of the surface; its own record has a doubt; its sort is unchecked against measurements. Its energy was slow to settle, probably as electrons drifted into a level that the hole pulls down, so every functional's value may include some or all of that transfer.", "HSE06": 536.24, "PBEsol": 536.16}, {"member": "1", "note": "1s of O in MoO2, bonded to Mo, and to Zn of the surface; its own record has a doubt; its sort is unchecked against measurements", "r²SCAN": 535.19, "HSE06": 535.16, "PBEsol": 535.31}]}, {"quantity": "shift from the substrate's own line, of a surface atom that the species has changed, in eV", "methods_and_checks": ["Plane-wave PAW DFT in VASP 6.6.1, as the difference of total energies with and without a core hole, corrected on a surface for the hole's periodic images. Each functional takes the same structure, which r²SCAN+rVV10 in our DFT code relaxed, mostly from a learned potential's proposal. Each element's binding energies are tied to one measured line, so the functionals' agreement on their size shows little, and it's their changes between members that test them. The runs have a frozen core, and on our test molecules r²SCAN's 2p shifts of Al, Si, P and S were on average 6 to 7% larger than all-electron PySCF's, by up to 0.6 eV, and some metals' were off by as large a share or more. A small shift whose initial- and final-state parts nearly cancel can be off by a larger one. A member with unlike atoms of an element gives the sort that its note names. Unless the quantity names an element, that atom can be of another element from one member to the next, as the one that binds comes first. Outside metals each face has its own zero, its vacuum level, so a change of binding energy between faces includes that of their potentials, and spectra wouldn't show it as it stands. Members can differ in their site and coverage, and their own records have the known errors."], "members": [{"member": "0", "note": "2p3/2 of surface Zn bonded to 3 O, and to O of the species; its sort is unchecked against measurements", "r²SCAN": 0.19, "HSE06": 0.2, "PBEsol": 0.2}, {"member": "1", "note": "2p3/2 of surface Zn bonded to 3 O, and to O of the species; its own record has a doubt; its sort is unchecked against measurements", "r²SCAN": -0.07, "HSE06": -0.1, "PBEsol": -0.04}], "agreement": {"margin": 0.1, "all methods": {"on_each_member's_sign": {"agree": 1, "disagree": 0, "too_close_to_tell": 1}, "on_each_pair's_order": {"agree": 1, "disagree": 0}}, "HSE06 against r²SCAN": {"on_each_member's_sign": {"agree": 1, "disagree": 0, "too_close_to_tell": 1}, "on_each_pair's_order": {"agree": 1, "disagree": 0}, "mean_difference": -0.01, "mean_absolute_difference_as_percent_of_the_mean_size": 15.4, "mean_absolute_difference_in_changes_between_members_as_percent_of_their_mean_size": 15.4}, "PBEsol against r²SCAN": {"on_each_member's_sign": {"agree": 1, "disagree": 0, "too_close_to_tell": 1}, "on_each_pair's_order": {"agree": 1, "disagree": 0}, "mean_difference": 0.02, "mean_absolute_difference_as_percent_of_the_mean_size": 15.4, "mean_absolute_difference_in_changes_between_members_as_percent_of_their_mean_size": 7.7}}}]}